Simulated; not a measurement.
{"formula": "SrNi2TeO6", "space_group": "R3", "property": "magnetic ground state among collinear orders", "method": {"name": "r²SCAN+U (U = 2.4 eV on Ni)", "program": "our DFT code", "known_error": "On oxides and halides with a U in our tests, it told rightly whether a magnet has a net moment or is an antiferromagnet in 158 of 184, missed measured ordered moments by 0.3 μB on average, and gave an order to 10 of 11 that really have none. Its competing phases and elements may have used any of our builds. Put on one zero, their energies agreed within 0.13 meV per atom in nine of ten, but about one magnetic run in fifty ended in another state."}, "notes": ["The moments are spins alone, and a site's is that within a sphere whose radius is about 0.4 of its atom's shortest bond.", "A label such as Ni1 counts that element's sites, in the structure's order.", "The values with spin–orbit coupling rest on a further run, with no atom moved and the spins started along c. All the others leave it out.", "In our tests on oxides of divalent Mn or Ni, the gap in r²SCAN with a U was mostly too narrow, by up to 1.8 eV."], "caution": "Some of these results are doubtful; see the notes after them.", "structure": {"cell": {"a": 5.451, "c": 13.595}, "sites": [["Sr", "3a", 0, 0, 0], ["Ni", "3a", 0, 0, 0.2462], ["Ni", "3a", 0, 0, 0.5446], ["Te", "3a", 0, 0, 0.749], ["O", "9b", 0.0182, 0.6286, 0.4918], ["O", "9b", 0.1165, 0.3644, 0.3212]], "relaxed_in": "r²SCAN+U (U = 2.4 eV on Ni)", "starting_structure": "a calculated one from the Open Quantum Materials Database"}, "values": {"magnetic_order": "antiferromagnetic", "kind_of_order_is_decided_in_this_method": true, "net_moment_μB_per_formula_unit": 0.0, "site_moments_μB": {"Ni1": [1.7, -1.7], "Ni2": [1.7, -1.7], "O1": [0.04, -0.04, 0.0], "O2": [0.08, -0.08, 0.04, -0.04]}, "with_spin_orbit": {"sizes_of_spin_moments_μB": {"Ni": 1.7}}, "without_it_on_the_same_k_points": {"sizes_of_spin_moments_μB": {"Ni": 1.7}}, "list_of_orders": [{"order": "the ground state's order (spins opposed in 1/3 of the Ni1–Ni2 pairs at 3.18 Å and all at 4.06 Å)", "energy_meV_per_magnetic_atom": -4.6}, {"order": "spins opposed in 1/3 of the Ni1–Ni2 pairs at 3.18 Å and none at 4.06 Å", "energy_meV_per_magnetic_atom": -4.3}, {"order": "spins opposed in 2/3 of the Ni1–Ni2 pairs at 3.18 Å and none at 4.06 Å", "energy_meV_per_magnetic_atom": -3.9}, {"order": "spins opposed in none of the Ni1–Ni2 pairs at 3.18 Å and all at 4.06 Å", "energy_meV_per_magnetic_atom": -3.1}, {"order": "spins opposed in all of the Ni1–Ni2 pairs at 3.18 Å and all at 4.06 Å", "energy_meV_per_magnetic_atom": -2.3}, {"order": "parallel spins", "energy_meV_per_magnetic_atom": 0}]}, "ground_state": {"method": "r²SCAN+U", "program": "our DFT code", "energy_above_hull_meV_per_atom": 107}, "repeats": [{"of": "relaxation and ground state", "report": ["VASP relaxed SrNi₂TeO₆ again in r²SCAN+U, from our DFT code's structure but with its own starting spins, with VASP's own PAW files. Our DFT code's values are in brackets.", "It has space group R3, with a = 5.446 Å (5.451 Å), c = 13.579 Å (13.595 Å), and no atom shifted by more than 0.005 Å within the cell.", "Formation energy: −1.652 eV per atom (−1.644).", "Volume: 11.63 Å³ per atom (11.66).", "Gap: 2.42 eV (2.35).", "Net moment: 0.00 μB per formula unit (0.00).", "Largest site moment: 1.72 μB (1.70).", "VASP's U acts within its atomic spheres, on other orbitals than our DFT code's, so the codes differ more than they would without a U. VASP's fitted energies for Ni and O were matched to our DFT code's results, so the formation energies agree partly by construction.", "Magnetism: ferrimagnetic, with no net moment. Its opposed Ni moments are equal, as in an antiferromagnet, and it counts as ferrimagnetic only because no symmetry relates their sites. Spins are opposed in all of the Ni1–Ni2 pairs at 3.18 Å and in all at 4.05 Å. The moments within atomic spheres, whose radii are about 0.4 of each atom's shortest bond and so grow with it, are Ni1 1.72, Ni2 −1.72 μB.", "No state is clearly lower than this one, of those found from nine collinear starts. On the structure relaxed from parallel spins, rougher runs with fewer k-points give the states these energies in meV per Ni, by the share of Ni1–Ni2 pairs that are opposed: 1/3 at 3.18 Å and none at 4.05 Å, −3.8; none at 3.18 Å and all at 4.05 Å, −2.7; 1/3 at 3.18 Å and all at 4.05 Å, −2.2; 2/3 at 3.18 Å and all at 4.05 Å, −2.1; this order (all at 3.18 Å and all at 4.05 Å), −1.9; parallel, 0. With the full k-points, and relaxed only where that promised a gain, this state lies 1.9 meV per Ni below parallel spins. Relaxing this order promised next to no gain, so its structure is the one to which the parallel start relaxed. The list leaves out further states, from −1.7 up."], "run_times": {"this_calculation": ["VASP, r²SCAN+U single point, 6 runs (light settings): from 2.4 min (10 atoms, 4×4×4 k-mesh) to 10 min (20 atoms, 32 k-points, spin-polarised) on 4 vCPUs (AMD EPYC), summing to 32 min.", "VASP, r²SCAN+U single point, 7 runs (spin-polarised): from 5.2 min (10 atoms, 6×6×6 k-mesh) to 31 min (20 atoms, 108 k-points) on 16 vCPUs, summing to 69 min.", "The learned potential PET-OMat, finite-difference Hessian to precondition DFT's relaxation (10 atoms): 12 s on 4 vCPUs (AMD EPYC).", "VASP, r²SCAN+U relaxation (10 atoms, 50 k-points, spin-polarised, 2 steps): 3.0 min on 16 vCPUs (AMD EPYC).", "VASP, r²SCAN+U single point with band energies (10 atoms, 6×6×6 k-mesh, bands at 171 k-points, spin-polarised): 15 min on 16 vCPUs (AMD EPYC).", "Together these used 25 vCPU-hours."]}}], "notes_on_the_results": {"notes": ["By their coarse meshes of k-points, the list's energies can be several meV off.", "The crystal lies 107 meV per atom above another structure of this formula, one from our own calculations in space group C2/m.", "Spins are opposed in 1/3 of the Ni1–Ni2 pairs at 3.18 Å and in all at 4.06 Å. The spins form (012) layers 1.6 to 2.3 Å apart, two up and two down.", "This is the lowest state found from nine collinear starts. The list's distances and energies, per Ni, are from rougher runs with fewer k-points, on the structure relaxed from parallel spins. With the full k-points, and relaxed only where that promised a gain, this state lies 4.6 meV per Ni below parallel spins. Relaxing this order promised next to no gain, so its structure is the one to which the parallel start relaxed. The list leaves out further states, from −2.5 up."]}}